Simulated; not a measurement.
{"formula": "Bi2O2Te", "space_group": "I4/mmm", "property": "infrared spectrum", "method": {"name": "r²SCAN, from the harmonic vibrations at Γ and the Born charges", "program": "dft", "known_error": "In our tests of r²SCAN on 200 measured infrared and Raman lines of 41 crystals, half of the frequencies were within 1.6% and nine in ten within 7%, soft ones worst, but no intensity was compared with a measurement."}, "notes": ["By symmetry, the optical modes are A1g + B1g + 2Eg, seen in Raman spectra alone; and 2A2u + 2Eu, seen in infrared spectra alone.", "The lines are at their harmonic, transverse frequencies. Stability away from Γ wasn't calculated. Intensities are areas, averaged over directions and for a mole of the formula as it's written. A relative one has the largest as 100, and is null where symmetry forbids the line. Brackets give the direction of the field that is absorbed. Only the main shares of the kinetic energy are given. A line with no motion named may still stretch bonds.", "The remaining notes are on the crystal's structure and ground state.", "Without spin–orbit coupling, the gap in r²SCAN of a compound of Pb, Bi or Po can be far wider than the real one, as it is in PbTe and Bi₂Te₃.", "With spin–orbit coupling a gap in r²SCAN is usually too narrow, so it needn't be nearer the real one than the gap without."], "caution": "Some of these results are doubtful; see the notes after them.", "values": {"infrared_active_lines": 4, "strongest_line_cm-1": null}, "structure": {"cell": {"a": 3.989, "c": 12.79}, "sites": [["Bi", "4e", 0, 0, 0.3458], ["O", "4d", 0, 0.5, 0.25], ["Te", "2a", 0, 0, 0]], "relaxed_in": "r²SCAN", "starting_structure": "a calculated one from the Materials Project"}, "ground_state": {"method": "r²SCAN", "program": "dft", "energy_above_hull_meV_per_atom": 0, "magnetic_order": "none"}, "notes_on_the_results": {"notes": ["In r²SCAN the gap is only 0.13 eV, under the 0.3 eV that we ask of an infrared spectrum. So the spectrum's numbers are only as calculated, and none but the number of lines counts as a value.", "The measured lines, matched by symmetry and order, are from Cheng et al. (arXiv:1805.08386).", "The Born charges, as means over directions and each element's atoms, are 6.32 for Bi, −4.31 for O and −4.01 for Te.", "The polar mode at 19 cm⁻¹ is so soft that a small error in the forces would move it far.", "The lowest vibration at Γ, at 19 cm⁻¹, is too near zero to tell whether the crystal would distort.", "Spin–orbit coupling closes the gap in r²SCAN, so these values, which leave it out, may be far off."]}, "run_times": {"this_property": ["r²SCAN DFPT Γ-point phonons, permittivity and Born charges with their ground state (5 atoms, 243 k-points, 2,048-point k-mesh for the field's response in a reduced basis): 2.4 min on 16 vCPUs (AMD EPYC).", "r²SCAN DFPT Γ-point phonons with their ground state (5 atoms, 972 k-points): 2.0 min on 16 vCPUs (AMD EPYC).", "Together these used 70 vCPU-minutes."]}}